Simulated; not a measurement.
{"formula": "HgZnTe2", "space_group": "Pna2_1", "property": "spontaneous polarisation and its reversal", "method": {"name": "r²SCAN+rVV10, with a search for a non-polar structure from which the Berry phase could be followed, at 0 K", "program": "The DFT code, with our own scripts for that search", "known_error": "In our tests on eight crystals a second program repeated the reference's energy within about 4 meV per atom, but those references all had sound paths to their crystals, and lay less than 200 meV per atom above them."}, "notes": ["The reference was relaxed with its symmetry held, and is given with its own axes, origin and order of sites.", "Of six far references that were found, DFT was given only the two that a learned potential, PET-OMat, chose after relaxing each itself. No value here is the potential's.", "References were sought only in the crystal's primitive cell. An antipolar order that needs a larger cell wasn't tried, and could lie far lower, even below the crystal.", "The values leave out spin–orbit coupling.", "The remaining notes are on the crystal's structure and ground state.", "The ground state's two gaps alone don't show whether spin–orbit coupling has inverted the bands.", "Without spin–orbit coupling, a narrow gap in r²SCAN+rVV10 of a compound of Sb, Te, Hg or Tl can be too wide as well as too narrow.", "With spin–orbit coupling a gap in r²SCAN+rVV10 is usually too narrow, unless the bands are inverted, so it needn't be nearer the real one than the gap without."], "caution": "Some of these results are doubtful; see the notes after them.", "structure": {"cell": {"a": 7.673, "b": 8.883, "c": 7.317}, "sites": [["Hg", "4a", 0.0865, 0.1242, 0], ["Zn", "4a", 0.079, 0.6255, 0.0032], ["Te", "4a", 0.0714, 0.6139, 0.6428], ["Te", "4a", 0.0948, 0.1362, 0.6148]], "relaxed_in": "r²SCAN+rVV10", "starting_structure": "a calculated one from the Alexandria database"}, "values": {"spontaneous_polarisation_μC_per_cm2": null, "switching_barrier_upper_bound_meV_per_atom": null, "polar_well_depth_upper_bound_meV_per_atom": null, "ideal_switching_field_upper_bound_MV_per_cm": null, "reference_energy_above_the_crystal_meV_per_atom": 192, "reference_structure": {"space_group": "Pnma", "cell": {"a": 7.982, "b": 6.956, "c": 9.232}, "sites": [["Hg", "4c", 0.0842, 0.25, 0.1143], ["Zn", "4c", 0.0793, 0.25, 0.6274], ["Te", "4c", 0.4026, 0.25, 0.6388], ["Te", "4c", 0.4282, 0.25, 0.1179]]}}, "ground_state": {"method": "r²SCAN+rVV10", "program": "dft", "energy_above_hull_meV_per_atom": 8, "magnetic_order": "none"}, "notes_on_the_results": {"notes": ["No polarisation or barrier is given. The reference is a non-polar structure halfway to the reversed crystal, but it has no gap, or one under 0.15 eV, in r²SCAN+rVV10 (whose gaps are usually too narrow). Each atom is taken straight to a nearby place of its kind in the reversed copy, so routes on which a group turns far, and most on which layers slide, aren't tried.", "With no path to it, a reference this high says little of how firmly the crystal is polar, and no depth is given for the polar well.", "The search went on to far references, which take a large shear, or a shift of over 1.2 Å for some atom or 0.56 Å as a root mean square. Their paths' values are printed only for comparison, since a real crystal may well not switch by so long a route.", "A far one, in space group P2/c, lies 145 meV per atom above the crystal. Its unrelaxed path's barrier is 270 meV per atom, and it carries 46.5 μC/cm².", "A far one, in space group P2/c, lies 198 meV per atom above the crystal. It gives no polarisation, since it has no gap, or one under 0.15 eV, in r²SCAN+rVV10 (whose gaps are usually too narrow).", "The remaining notes are on the crystal's structure and ground state.", "Another structure of this formula, one built by analogy in space group I-42d, lies 5 meV per atom below the crystal."]}, "run_times": {"this_property": ["r²SCAN+rVV10 relaxation, 8 runs (16 atoms): from 23 s (90 k-points, 2 steps) to 47 s (36 k-points, 17 steps) on 16 vCPUs (AMD EPYC), summing to 3.9 min.", "The learned potential PET-OMat, screening of polarisation-switching paths (16 atoms, 6 paths): 32 s on 4 vCPUs (AMD EPYC).", "r²SCAN+rVV10 single point (16 atoms, 200 k-points): 17 s on 16 vCPUs (AMD EPYC).", "r²SCAN+rVV10 single point with band energies, 2 runs (16 atoms, 60 k-points): 8 s (bands at 10 k-points) and 30 s (bands at 101 k-points) on 16 vCPUs (AMD EPYC).", "r²SCAN+rVV10 single point with Berry-phase polarisation, 10 runs (16 atoms, 4×4×4 k-mesh): 16 to 22 s each on 16 vCPUs (AMD EPYC), summing to 3.2 min.", "r²SCAN+rVV10 single point with Berry-phase polarisation (16 atoms, 4×4×4 k-mesh): 44 s on 4 vCPUs (AMD EPYC).", "Together these used 2.2 vCPU-hours."]}}